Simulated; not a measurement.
{"formula": "NiPt3", "space_group": "P4/mmm", "property": "surface energy and work function", "of": {"face": "(1 0 0)", "termination": "half a plane of Pt, with NiPt at 1.37 Å beneath it as cut"}, "method": {"name": "r²SCAN on a slab", "program": "dft", "known_error": "In our r²SCAN tests on four faces of Fe and Ni, work functions were 0.25 to 1.0 eV too low, and Fe's mean surface energy matched measurement; other magnets' are untested."}, "notes": ["The slab was started in the crystal's magnetic order, and no other was tried at the face.", "The surface stress is rough: in our test on one face of a metal, it went from 0.8 to 1.9 N/m with the mesh and the thickness.", "The moments are sizes, for each element's outermost atoms, however deep those lie. Each is within a sphere whose radius is about 0.4 of its atom's shortest bond, so a change in that bond at the face changes the value by that alone.", "The cut leaves half of one plane on each side, and a face that ends in a whole plane can have very different values.", "The cut breaks 33.7 Pt–Pt (2.74 to 2.83 Å), 19.3 Ni–Pt (2.60 Å) and 4.8 Ni–Ni (2.74 Å) bonds per nm², for the two new faces together.", "The slab is bare and stoichiometric. A learned potential (PET-OMat) chose its cut and starting positions, from which r²SCAN relaxed it. A reconstruction may have been missed, and no other thickness was tried.", "The values leave out spin–orbit coupling.", "The remaining notes are on the crystal's structure and ground state.", "r²SCAN can give a metal moments that are too large, or that the real one lacks, and can choose the wrong order."], "structure": {"cell": {"a": 2.744, "c": 7.564}, "sites": [["Ni", "1a", 0, 0, 0], ["Pt", "1b", 0, 0, 0.5], ["Pt", "2h", 0.5, 0.5, 0.2284]], "relaxed_in": "r²SCAN", "starting_structure": "a calculated one from the Alexandria database", "slab": {"atoms": 32, "thickness_A": 11.0, "surface_cell": {"a": 2.74, "b": 15.13, "gamma": 90.0}}}, "values": {"surface_energy_J_per_m2": 2.07, "work_function_eV": 5.1, "tensile_surface_stress_averaged_over_directions_N_per_m": 1.4, "outer_atoms_move_out_from_slab_middle_A": {"Pt": -0.23}, "moment_within_spheres_of_topmost_atoms_μB": {"Pt": 0.29, "Ni": 1.14}, "their_moment_within_spheres_in_the_crystal_μB": {"Pt": 0.39, "Ni": 1.1}}, "ground_state": {"method": "r²SCAN", "program": "dft", "energy_above_hull_meV_per_atom": 3, "magnetic_order": "ferromagnetic"}, "notes_on_the_results": {"notes": ["Another cut of this face gives 2.2 J/m², as the mean of its two sides.", "Another cut of this face gives 2.03 J/m²."]}, "run_times": {"this_property": ["The learned potential PET-OMat, first guess at the structure, which DFT may not use (4 atoms): 9 s on 4 vCPUs (Intel Xeon).", "The learned potential PET-OMat, screening and relaxations of candidate slabs, 3 runs (at most 96 atoms): from 26 s (1 face) to 1.8 min (14 faces) on 16 vCPUs, summing to 2.8 min.", "r²SCAN relaxation in a fixed cell, 5 runs (spin-polarised, cell with vacuum): from 13 s (8 atoms, 196 k-points, 4 steps) to 3.9 min (32 atoms, 42 k-points, 5 steps) on 16 vCPUs (AMD EPYC), summing to 7.7 min.", "r²SCAN single point, 5 runs (spin-polarised): from 40 s (8 atoms, 1,920 k-points) to 4.1 min (32 atoms, 80 k-points, cell with vacuum) on 16 vCPUs (AMD EPYC), summing to 8.7 min.", "r²SCAN single point, 4 runs (spin-polarised): from 24 s to 71 s (both of those: 4 atoms, 3,600 k-points) on 4 vCPUs (AMD EPYC), summing to 3.0 min.", "Together these used 5.3 vCPU-hours.", "These runs were for 5 cuts of its faces together."]}}